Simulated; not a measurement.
{"formula": "Cr2ZrSe4", "space_group": "C2/m", "property": "magnetic moments under pressure", "method": {"name": "r²SCAN, from cells of slightly less and more volume with the shape and atoms relaxed, at 0 K", "program": "dft", "known_error": "In our tests of r²SCAN on three strongly magnetic metals, the net moment's fall with pressure was within 12% of the measured one in two of them, but three times too small in YFe₂, and in 29 crystals whose d ln m/d ln V was 1 or more, another meta-GGA found no magnetic order in half, and typically differed by a factor of two in the rest."}, "notes": ["The remaining notes are on the crystal's structure and ground state.", "Without a U, r²SCAN can turn an insulating sulfide or selenide with moments into a metal, as r²SCAN did GaV₄S₈ in our tests, though most such metals had no gap in HSE06 either.", "r²SCAN can give a metal moments that are too large, or that the real one lacks, and can choose the wrong order.", "r²SCAN puts the magnetic metals Cr, Fe and Co too low in energy beside many of their compounds, so this crystal's energy above the hull may be too high."], "structure": {"cell": {"a": 14.071, "b": 3.705, "c": 6.573, "beta": 118.25}, "sites": [["Cr", "4i", 0.2599, 0, 0.2417], ["Zr", "2a", 0, 0, 0], ["Se", "4i", 0.1293, 0, 0.8034], ["Se", "4i", 0.3635, 0, 0.6983]], "relaxed_in": "r²SCAN", "starting_structure": "a calculated one from the Open Quantum Materials Database"}, "values": {"log_moment_slope_with_log_volume": 0.39, "hydrostatic_bulk_modulus_GPa": 69.0}, "ground_state": {"method": "r²SCAN", "program": "dft", "energy_above_hull_meV_per_atom": 42, "magnetic_order": "ferromagnetic"}, "notes_on_the_results": {"notes": ["With 2% less and more volume (steps of 0.02 in ln V), and the shape and atoms relaxed, in the same magnetic order, the pressure changes by +1.44 and −1.32 GPa, which is a bulk modulus of 69.0 GPa. Each 1% of volume changes a by 0.24%, b by 0.34% and c by 0.41%, and the angles too.", "The integral of the spin density's size, which is 1.23 μB per atom, changes by −0.84% when squeezed and by +0.72% when stretched, so d ln m/d ln V is 0.39. The net moment changes by −0.025 and +0.013 μB per formula unit."]}, "run_times": {"this_property": ["r²SCAN relaxation in a fixed cell, 7 runs (7 atoms, 648 k-points, spin-polarised): from 25 s (2 steps) to 43 s (4 steps) on 16 vCPUs (AMD EPYC), summing to 4.1 min."]}}